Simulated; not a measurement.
{"formula": "Mg7In", "space_group": "I4/mmm", "property": "plasma frequency and Fermi velocity", "method": {"name": "r²SCAN", "program": "The DFT code and BoltzTraP2 26.3.1", "known_error": "In our tests on 28 metals, its plasma frequencies missed the measured ones by 13% in the median and were mostly too high, most of all in the magnets Fe and FeSn, at 1.7 and 2.6 times the measured."}, "notes": ["BoltzTraP2 interpolated the bands from 712 irreducible k-points. The sums over the Fermi surface are at 300 K, without spin–orbit coupling. The plasma frequency is Drude's, unscreened. All electrons are taken to have one mean free path λ, which isn't calculated. Correlations that make electrons heavier are left out."], "values": {"plasma_frequency_eV": 7.15, "rms_fermi_velocity_1e5_m_per_s": 11.1, "resistivity_times_mean_free_path_1e-16_ohm_m2": 11.0, "lowest_plasma_frequency_eV": 6.41, "highest_plasma_frequency_eV": 7.49, "resistivity_times_mean_free_path_along_best_axis_1e-16_ohm_m2": 10.1, "resistivity_times_mean_free_path_along_worst_axis_1e-16_ohm_m2": 13.5}, "structure": {"cell": {"a": 4.467, "c": 18.014}, "sites": [["Mg", "2a", 0, 0, 0], ["Mg", "4e", 0, 0, 0.2481], ["Mg", "8g", 0, 0.5, 0.1234], ["In", "2b", 0, 0, 0.5]], "relaxed_in": "r²SCAN", "starting_structure": "a calculated one from the Alexandria database"}, "ground_state": {"method": "r²SCAN", "program": "dft", "energy_above_hull_meV_per_atom": 10, "magnetic_order": "none"}, "notes_on_the_results": {"notes": ["The plasma frequency is 7.49 eV in the ab plane and 6.41 along c, with a root mean square of 7.15. On their own k-mesh, these sums have 0.36 states per eV and atom at the Fermi level.", "The resistivity times λ is 10.1 × 10⁻¹⁶ Ω m² in the ab plane and 13.5 along c, with a harmonic mean of 11.0."]}, "run_times": {"this_property": ["r²SCAN single point with band energies, 2 runs (8 atoms, 243 k-points): 15 s (bands at 60 k-points) and 18 s (bands at 108 k-points) on 4 vCPUs (AMD EPYC).", "r²SCAN single point with band energies, 5 runs (8 atoms, 243 k-points): from 6 s (bands at 264 k-points) to 15 s (bands at 320 k-points) on 16 vCPUs (AMD EPYC), summing to 54 s.", "BoltzTraP2, band interpolation and Boltzmann transport, 4 runs (8 atoms, 7 bands): from 12 s (60 irreducible k-points) to 21 s (712 irreducible k-points) on 4 vCPUs (AMD EPYC), summing to 60 s.", "Together these used 21 vCPU-minutes."]}}